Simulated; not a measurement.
{"formula": "Ti4O", "space_group": "Pmmm", "property": "surface energy and work function", "of": {"face": "(1 0 0)", "terminations": ["Ti6O, with Ti6O2 at 2.23 Å beneath it as cut", "Ti6O2, with Ti6O at 2.23 Å beneath it as cut"]}, "method": {"name": "r²SCAN on a slab", "program": "dft", "known_error": "In our r²SCAN tests, work functions were 0.2 eV too low on average and up to 0.7 (37 faces of 16 crystals), and five elements' mean surface energies within 21% of measurement; compounds' are untested."}, "notes": ["The surface stress is rough: in our test on one face of a metal, it went from 0.8 to 1.9 N/m with the mesh and the thickness.", "The cut breaks 42.1 Ti–Ti (2.55 to 3.02 Å) and 6.3 Ti–O (2.23 Å) bonds per nm², for the two new faces together.", "The slab's two sides differ, so its energy and stress are their means, and any pair of numbers is in the order of the terminations.", "The slab is bare and stoichiometric. A learned potential (PET-OMat) chose its cut and starting positions, from which r²SCAN relaxed it, with its middle held. A reconstruction may have been missed, and no other thickness was tried."], "values": {"mean_surface_energy_J_per_m2": 2.08, "work_function_eV": [4.22, 3.99], "mean_tensile_surface_stress_averaged_over_directions_N_per_m": 2.2, "outer_atoms_move_out_from_slab_middle_A": [{"Ti": {"least": -0.14, "greatest": 0.0}, "O": 0.22}, {"Ti": {"least": -0.16, "greatest": -0.01}, "O": 0.24}]}, "structure": {"cell": {"a": 4.453, "b": 5.782, "c": 8.222}, "sites": [["Ti", "1a", 0, 0, 0], ["Ti", "1d", 0.5, 0, 0.5], ["Ti", "1e", 0, 0.5, 0], ["Ti", "1h", 0.5, 0.5, 0.5], ["Ti", "4u", 0, 0.2522, 0.3269], ["Ti", "4v", 0.5, 0.2507, 0.175], ["O", "1b", 0.5, 0, 0], ["O", "1c", 0, 0, 0.5], ["O", "1f", 0.5, 0.5, 0]], "relaxed_in": "r²SCAN", "starting_structure": "a calculated one from the Open Quantum Materials Database", "slab": {"atoms": 45, "thickness_A": 13.4, "surface_cell": {"a": 5.78, "b": 8.22, "gamma": 90.0}}}, "ground_state": {"method": "r²SCAN", "program": "dft", "energy_above_hull_meV_per_atom": 16, "magnetic_order": "none"}, "notes_on_the_results": {"notes": ["The remaining notes are on the crystal's structure and ground state.", "Another structure of this formula, one built by analogy with a form of Zr₄O, in space group R-3, lies 9 meV per atom below the crystal."]}, "run_times": {"this_property": ["The learned potential PET-OMat, first guess at the structure, which DFT may not use (15 atoms): 12 s on 4 vCPUs (AMD EPYC).", "The learned potential PET-OMat, screening and relaxations of candidate slabs, 3 runs (at most 112 atoms): from 54 s (1 face) to 4.0 min (15 faces) on 16 vCPUs (Intel Xeon), summing to 6.5 min.", "r²SCAN relaxation in a fixed cell, 4 runs (cell with vacuum): from 1.8 min (30 atoms, 63 k-points, 6 steps) to 5.2 min (45 atoms, 36 k-points, 5 steps) on 16 vCPUs (Intel Xeon), summing to 12 min.", "r²SCAN single point, 8 runs: from 33 s (15 atoms, 1,040 k-points) to 5.0 min (60 atoms, 70 k-points, cell with vacuum) on 16 vCPUs (Intel Xeon), summing to 15 min.", "Together these used 9.0 vCPU-hours.", "These runs were for 4 cuts of its faces together."]}}